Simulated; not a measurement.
{"series": "Ru(chd)(CO)* → Ru(chd)* + CO* (chd is 1,3-cyclohexadiene, C6H8) on CsCl-type RuSi(110)", "what_changes": "the layer that covers the face", "about": "These values are gathered from the members' own records, and the series may have further members that aren't given here. A pair of members is compared in the methods that have both. The methods disagree on it if two put it in opposite orders, each by more than any stated margin, and it's otherwise too close to tell if one is within that margin. Signs are counted likewise. A percentage is null where the mean size is within the margin. Agreement between methods doesn't show that they're right.", "quantities": [{"quantity": "the top above the reactants, in eV", "methods_and_checks": ["Plane-wave PAW DFT. rev-vdW-DF2 made the structures and vibrations, from starts that learned potentials proposed, and r²SCAN+rVV10, optB88-vdW and RPBE are single points on those structures. optB88-vdW is close kin to rev-vdW-DF2, so their agreement shows little. RPBE has no dispersion, so it binds large fragments too weakly, to the slab and to each other. A star marks what is adsorbed. Energies are electronic, with no zero-point energy unless they say so. PET-MAD ran with D3 dispersion. A covered cell keeps its whole layer, and no barrier to getting through that is counted. Against 15 barriers of small molecules on Ru, Rh, Ir and NiAl, derived from measurements (three are those of functionals that match molecular beams, one of them RPBE), the mean absolute error was 0.41 eV (46% of the mean size) in rev-vdW-DF2, 0.50 (55%) in r²SCAN+rVV10, 0.35 (39%) in optB88-vdW and 0.16 (18%) in RPBE. On average rev-vdW-DF2 put the 7 from the gas 0.56 eV (77%) too low, the 5 splittings on the surface 0.29 eV (31%) too low and the 3 recombinations 0.28 eV (22%) too high. In rev-vdW-DF2, 29 differences between them of over 0.2 eV (0.87 on average) were 58% off, and 86% had the right sign. So rev-vdW-DF2 missed our pass mark (0.2 eV and 25%, with differences under 50% off and 85% right in sign). RPBE met it. Trends between faces are barely tested. No measured case had a halogen, a precursor or a large ligand, or was on Mo or a silicide. That check is of clean faces. Among spectators only two values were checked, water's binding among O on Ru and CO's barrier to burning among O on Rh (with 0.44 of a layer, against the measured 0.5), and the mean absolute error was 0.18 eV (20% of the mean size) in rev-vdW-DF2, 0.33 (37%) in r²SCAN+rVV10, 0.18 (21%) in optB88-vdW and 0.27 (30%) in RPBE. These are too few for a pass."], "members": [{"member": "none", "rev-vdW-DF2": 0.64, "r²SCAN+rVV10": 0.72, "optB88-vdW": 0.58, "RPBE": 0.78}, {"member": "Si*, 14 in the cell, or 14.4 a nm²", "note": "Its own record lists doubts.", "rev-vdW-DF2": 1.2, "r²SCAN+rVV10": 1.11, "optB88-vdW": 1.38, "RPBE": 1.39}], "agreement": {"margin": 0.05, "all methods but RPBE": {"on_each_member's_sign": {"agree": 2, "disagree": 0}, "on_each_pair's_order": {"agree": 1, "disagree": 0}}, "all methods": {"on_each_member's_sign": {"agree": 2, "disagree": 0}, "on_each_pair's_order": {"agree": 1, "disagree": 0}}, "r²SCAN+rVV10 against rev-vdW-DF2": {"on_each_member's_sign": {"agree": 2, "disagree": 0}, "on_each_pair's_order": {"agree": 1, "disagree": 0}, "mean_difference": -0.005, "mean_absolute_difference_as_percent_of_the_mean_size": 9.2, "mean_absolute_difference_in_changes_between_members_as_percent_of_their_mean_size": 30.4}, "optB88-vdW against rev-vdW-DF2": {"on_each_member's_sign": {"agree": 2, "disagree": 0}, "on_each_pair's_order": {"agree": 1, "disagree": 0}, "mean_difference": 0.06, "mean_absolute_difference_as_percent_of_the_mean_size": 13.0, "mean_absolute_difference_in_changes_between_members_as_percent_of_their_mean_size": 42.9}, "RPBE against rev-vdW-DF2": {"on_each_member's_sign": {"agree": 2, "disagree": 0}, "on_each_pair's_order": {"agree": 1, "disagree": 0}, "mean_difference": 0.165, "mean_absolute_difference_as_percent_of_the_mean_size": 17.9, "mean_absolute_difference_in_changes_between_members_as_percent_of_their_mean_size": 8.9}}}]}